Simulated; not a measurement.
{"material": "YSe on In₂AsP(110)", "family": "metallic compounds on III–V and II–VI semiconductors", "design": {"semiconductor": "In2AsP", "face": "(110)", "contact": "YSe"}, "name": "YSe on In₂AsP(110)", "semiconductor": "In2AsP", "semiconductor_face": "(110)", "contact": "YSe", "contact_structure": "relaxed from COD 1538958", "contact_space_group": "Fm-3m", "spin": "none, so any magnetic order is left out", "terminating_element": null, "segregated_element": null, "method": "Periodic cells of alternating semiconductor and contact, each with two interfaces and its own orientation of the contact, which takes the strain. The learned potential PET-MAD chose each cell's endings and arrangement. Our DFT code then relaxed all but the semiconductor's middle in r²SCAN (PAW, 480 eV). A barrier joins r²SCAN's Fermi level to the bulk's HSE06 band edges through the electrostatic potential in that middle, with spin–orbit coupling in the valence edge. It and the interface energy are means of the cell's two interfaces. The interface energy is against the bulk semiconductor and the strained contact, whose strain energy is the learned potential's, at the chemical potentials given, which are in the middle of any range that is left free, and against the pure element for any added atoms. That with no reservoir has each cell at the potentials that favour it least, of those that the two crystals allow with the difference between the two mixed elements held as given. A relaxation has settled once its forces are under 0.12 eV/Å and the next step promises under 0.03 eV, or once they are under 0.35 eV/Å and two steps have gained under 0.03 eV.", "check_against_measurements": {"summary": "This method failed its comparison with measurements on such contacts. Against 47 published barriers of cleanly laid contacts on III–V crystals, nearly all pure metals and two on an antimony-covered face, it was 0.30 eV off (root mean square), and 0.19 eV too low on average. The difference between two contacts on one crystal was 0.22 eV off, which is worse than the 0.17 eV of predicting none, though the difference between two semiconductors under one metal did beat that. These compounds, the ordered alloys and interface energies are unchecked. So these values are this method's, and aren't known to be a real contact's.", "properties": {}}, "notes": ["arsenic's chemical potential is against its layers as r²SCAN relaxed them, which lie much further apart than in grey arsenic", "every interface is clean and at 0 K; the search lets the outer 3 to 4 Å of each crystal mix, which for a reactive metal can take up most or all of the contact, as that may be only 11 Å thick", "the search is short and can miss the lowest arrangement, and the barriers have no image lowering or band bending", "the k-mesh is shifted to leave out the zone's centre, so states at a band's very edge aren't sampled; a negative barrier means that the Fermi level lies in the band, and its size is rough", "VASP supplied the band edges' small steps from the k-mesh to the true extrema, and the spin–orbit shift", "the two mixed elements' chemical potentials differ as the energies of formation of InAs and InP do, or as nearly as the contact allows", "In₂AsP is an ordered crystal, which stands for the alloy with equal parts"], "caution": "Some of these results are doubtful; see the notes after them.", "electron_barrier_eV": -0.33, "hole_barrier_eV": 1.08, "hse06_band_gap_eV": 0.75, "interface_energy_J_per_m2": -0.16, "interface_energy_with_no_reservoir_J_per_m2": 0.49, "values_are": "means over the cells", "cells_without_a_result": 0, "barrier_standard_error_eV": 0.17, "barrier_standard_error_is": "from the difference between a cell's two interfaces", "chemical_potentials_against_the_elements_eV": {"In": -0.37, "As": -0.39, "P": -0.37, "Y": -2.03, "Se": -2.03}, "cells": [{"contact_face": "(110)", "contact_strains_percent": [4.3, 4.2], "area_angstrom2": 51.0, "formula": "As12In24P14Se14Y16", "electron_barrier_eV": -0.21, "hole_barrier_eV": 0.96, "interface_energy_J_per_m2": -0.36, "rough_electron_barriers_at_the_semiconductors_upper_and_lower_faces_from_the_field_in_its_middle_eV": [0.1, -0.52], "k_mesh": [4, 4, 1], "largest_force_eV_per_angstrom": 0.105, "relaxation_settled": true, "thickest_mixed_layer_angstrom": 1.9, "contact_atoms": 30, "contact_atoms_over_3.6_angstrom_from_the_semiconductors": 22, "structure_from_the_learned_potential": {"lattice_angstrom": [[4.248, 6.001, 0.0], [-4.248, 6.001, 0.0], [-0.036, -2.645, 42.724]], "species": ["Se", "Se", "Y", "Y", "Se", "Se", "Y", "P", "P", "Y", "In", "As", "In", "In", "As", "P", "P", "In", "In", "As", "As", "In", "In", "In", "P", "In", "P", "As", "As", "In", "In", "In", "P", "In", "P", "As", "As", "In", "In", "In", "P", "In", "P", "In", "In", "As", "As", "In", "P", "P", "In", "In", "In", "In", "As", "As", "Y", "Y", "Y", "P", "P", "Y", "Y", "Se", "Se", "Se", "Se", "Y", "Y", "Y", "Se", "Se", "Y", "Y", "Se", "Se", "Y", "Y", "Se", "Se"], "cartesian_positions_angstrom": [[-2.159, 8.147, -16.008], [2.177, 8.145, -16.007], [-2.174, 5.168, -15.984], [2.194, 5.17, -15.97], [0.005, 4.932, -14.188], [0.015, 11.197, -14.085], [0.01, 2.098, -13.83], [-2.311, 7.742, -11.836], [2.321, 7.741, -11.843], [0.003, 6.324, -11.808], [0.004, 0.13, -11.301], [0.007, 4.619, -9.605], [2.017, 2.957, -9.561], [-2.004, 2.956, -9.565], [0.007, 10.36, -9.475], [-2.134, 7.505, -7.454], [2.139, 7.506, -7.455], [0.002, 6.068, -7.411], [0.002, 0.047, -7.4], [0.0, 10.502, -5.309], [0.0, 4.501, -5.309], [-2.124, 8.954, -5.309], [2.124, 8.954, -5.309], [0.0, 0.047, -3.186], [-2.124, 7.501, -3.186], [0.0, 6.048, -3.186], [2.124, 7.501, -3.186], [0.0, 10.502, -1.062], [0.0, 4.501, -1.062], [-2.124, 8.954, -1.062], [2.124, 8.954, -1.062], [0.0, 0.047, 1.062], [-2.124, 7.501, 1.062], [0.0, 6.048, 1.062], [2.124, 7.501, 1.062], [0.0, 10.502, 3.186], [0.0, 4.501, 3.186], [-2.124, 8.954, 3.186], [2.124, 8.954, 3.186], [0.0, 0.047, 5.309], [-2.124, 7.501, 5.309], [0.0, 6.048, 5.309], [2.124, 7.501, 5.309], [-2.118, 8.965, 7.397], [2.104, 8.967, 7.397], [-0.007, 10.534, 7.484], [-0.005, 4.512, 7.489], [-0.01, 6.187, 9.535], [-2.187, 7.525, 9.519], [2.164, 7.536, 9.526], [-0.019, 11.889, 9.771], [2.178, 3.452, 11.245], [-2.206, 3.466, 11.252], [0.01, 5.536, 12.605], [0.003, 2.306, 12.84], [-0.034, 8.478, 12.966], [-0.011, 11.43, 13.039], [2.155, 8.52, 14.756], [-2.188, 8.503, 14.803], [2.116, 5.468, 14.899], [-2.16, 5.506, 14.912], [-0.015, 5.505, 16.683], [-0.02, 11.471, 16.788], [0.033, 8.474, 16.864], [-0.062, 2.51, 16.887], [2.091, 5.585, 18.834], [-2.141, 5.4, 18.836], [2.094, 8.492, 18.861], [-0.026, 11.489, 20.832], [-0.024, 5.498, 20.826], [-0.04, 2.494, 20.818], [-0.019, 8.493, 20.811], [-2.153, 8.497, 22.763], [2.099, 8.496, 22.806], [2.082, 5.488, 22.768], [-2.137, 5.505, 22.767], [-0.027, 11.491, 24.685], [-0.026, 5.488, 24.743], [-0.015, 2.503, 24.779], [-0.042, 8.486, 24.748]]}, "structure_relaxed_in_r2scan": {"lattice_angstrom": [[4.248, 6.001, 0.0], [-4.248, 6.001, 0.0], [-0.036, -2.634, 42.699]], "species": ["Se", "Se", "Y", "Y", "Se", "Se", "Y", "P", "P", "Y", "In", "As", "In", "In", "As", "P", "P", "In", "In", "As", "As", "In", "In", "In", "P", "In", "P", "As", "As", "In", "In", "In", "P", "In", "P", "As", "As", "In", "In", "In", "P", "In", "P", "In", "In", "As", "As", "In", "P", "P", "In", "In", "In", "In", "As", "As", "Y", "Y", "Y", "P", "P", "Y", "Y", "Se", "Se", "Se", "Se", "Y", "Y", "Y", "Se", "Se", "Y", "Y", "Se", "Se", "Y", "Y", "Se", "Se"], "cartesian_positions_angstrom": [[-2.15, 8.124, -15.978], [2.164, 8.122, -15.978], [-2.16, 5.135, -16.01], [2.175, 5.134, -15.995], [0.003, 4.922, -14.15], [0.01, 11.202, -14.069], [0.007, 2.094, -13.884], [-2.316, 7.738, -11.828], [2.329, 7.735, -11.829], [0.005, 6.353, -11.836], [0.008, 0.083, -11.369], [0.004, 4.639, -9.611], [2.006, 2.954, -9.581], [-1.998, 2.951, -9.582], [0.005, 10.363, -9.474], [-2.136, 7.513, -7.442], [2.141, 7.513, -7.442], [0.002, 6.062, -7.422], [0.003, 0.039, -7.417], [0.0, 10.502, -5.309], [0.0, 4.501, -5.309], [-2.124, 8.954, -5.309], [2.124, 8.954, -5.309], [0.0, 0.047, -3.186], [-2.124, 7.501, -3.186], [0.0, 6.048, -3.186], [2.124, 7.501, -3.186], [0.0, 10.502, -1.062], [0.0, 4.501, -1.062], [-2.124, 8.954, -1.062], [2.124, 8.954, -1.062], [0.0, 0.047, 1.062], [-2.124, 7.501, 1.062], [0.0, 6.048, 1.062], [2.124, 7.501, 1.062], [0.0, 10.502, 3.186], [0.0, 4.501, 3.186], [-2.124, 8.954, 3.186], [2.124, 8.954, 3.186], [0.0, 0.047, 5.309], [-2.124, 7.501, 5.309], [0.0, 6.048, 5.309], [2.124, 7.501, 5.309], [-2.088, 8.987, 7.401], [2.078, 8.989, 7.402], [-0.006, 10.587, 7.48], [-0.003, 4.521, 7.494], [-0.004, 6.277, 9.512], [-2.19, 7.55, 9.502], [2.175, 7.562, 9.509], [-0.012, 11.888, 9.872], [2.198, 3.451, 11.258], [-2.237, 3.462, 11.267], [0.01, 5.475, 12.681], [0.003, 2.256, 12.842], [-0.038, 8.402, 12.98], [-0.02, 11.377, 13.021], [2.151, 8.498, 14.726], [-2.194, 8.475, 14.78], [2.11, 5.47, 14.878], [-2.165, 5.51, 14.893], [-0.021, 5.504, 16.63], [-0.027, 11.463, 16.755], [0.048, 8.466, 16.859], [-0.073, 2.49, 16.874], [2.09, 5.572, 18.808], [-2.146, 5.398, 18.807], [2.099, 8.484, 18.845], [-0.029, 11.482, 20.808], [-0.029, 5.488, 20.796], [-0.051, 2.483, 20.805], [-0.008, 8.486, 20.787], [-2.144, 8.494, 22.79], [2.086, 8.494, 22.842], [2.075, 5.496, 22.744], [-2.133, 5.49, 22.744], [-0.031, 11.483, 24.669], [-0.028, 5.492, 24.727], [-0.012, 2.487, 24.761], [-0.046, 8.491, 24.747]]}}, {"contact_face": "(110)", "contact_strains_percent": [4.3, 4.2], "area_angstrom2": 76.5, "formula": "As18In35P20Se21Y23", "electron_barrier_eV": -0.44, "hole_barrier_eV": 1.19, "interface_energy_J_per_m2": 0.04, "rough_electron_barriers_at_the_semiconductors_upper_and_lower_faces_from_the_field_in_its_middle_eV": [-0.28, -0.6], "k_mesh": [4, 4, 1], "largest_force_eV_per_angstrom": 0.076, "relaxation_settled": true, "thickest_mixed_layer_angstrom": 0.8, "contact_atoms": 44, "contact_atoms_over_3.6_angstrom_from_the_semiconductors": 31, "structure_from_the_learned_potential": {"lattice_angstrom": [[4.248, 6.001, 0.0], [-8.496, 6.001, 0.0], [2.258, -3.971, 41.515]], "species": ["Se", "Se", "Se", "Y", "Y", "Y", "Se", "Se", "Se", "P", "Y", "Y", "Y", "P", "Y", "P", "In", "As", "As", "In", "As", "In", "In", "In", "P", "P", "In", "P", "In", "As", "As", "As", "In", "In", "In", "In", "P", "In", "P", "In", "P", "As", "As", "As", "In", "In", "In", "In", "P", "In", "P", "In", "P", "As", "As", "As", "In", "In", "In", "In", "P", "In", "P", "In", "P", "In", "In", "As", "As", "As", "In", "P", "P", "In", "In", "In", "P", "In", "In", "As", "As", "In", "In", "Y", "P", "As", "P", "Y", "Se", "Y", "Y", "Y", "Se", "Se", "Se", "Se", "Se", "Y", "Y", "Y", "Y", "Y", "Se", "Se", "Se", "Y", "Y", "Y", "Se", "Se", "Se", "Y", "Y", "Y", "Se", "Se", "Se"], "cartesian_positions_angstrom": [[-2.564, 7.191, -16.193], [-4.045, 11.137, -16.177], [-0.968, 3.108, -16.088], [1.704, 4.21, -16.071], [0.098, 1.263, -14.202], [-2.797, 9.002, -14.128], [-5.832, 8.491, -13.87], [0.595, 5.745, -13.837], [-4.181, 3.892, -13.787], [-3.365, 11.187, -12.759], [-1.65, 4.638, -12.486], [-5.065, 6.113, -12.289], [2.513, 4.766, -11.954], [-2.542, 7.285, -11.919], [0.124, 7.837, -11.869], [-1.389, 1.816, -11.819], [-7.776, 6.723, -10.714], [0.117, 4.932, -9.954], [-4.304, 4.417, -9.934], [-2.278, 8.8, -9.647], [-4.347, 10.464, -9.448], [-1.903, 3.169, -9.476], [1.998, 2.86, -9.438], [-4.259, 5.905, -7.525], [-2.107, 1.571, -7.496], [-2.18, 7.443, -7.486], [-0.005, 6.08, -7.47], [-6.355, 7.448, -7.356], [-0.028, 0.074, -7.324], [-4.248, 4.501, -5.309], [-4.248, 10.502, -5.309], [0.0, 4.501, -5.309], [-2.124, 8.954, -5.309], [-6.372, 8.954, -5.309], [-2.124, 2.953, -5.309], [-4.248, 6.048, -3.186], [-2.124, 7.501, -3.186], [0.0, 0.047, -3.186], [-6.372, 7.501, -3.186], [0.0, 6.048, -3.186], [-2.124, 1.5, -3.186], [-4.248, 4.501, -1.062], [-4.248, 10.502, -1.062], [0.0, 4.501, -1.062], [-2.124, 8.954, -1.062], [-6.372, 8.954, -1.062], [-2.124, 2.953, -1.062], [-4.248, 6.048, 1.062], [-2.124, 7.501, 1.062], [0.0, 0.047, 1.062], [-6.372, 7.501, 1.062], [0.0, 6.048, 1.062], [-2.124, 1.5, 1.062], [-4.248, 4.501, 3.186], [-4.248, 10.502, 3.186], [0.0, 4.501, 3.186], [-2.124, 8.954, 3.186], [-6.372, 8.954, 3.186], [-2.124, 2.953, 3.186], [-4.248, 6.048, 5.309], [-2.124, 7.501, 5.309], [0.0, 0.047, 5.309], [-6.372, 7.501, 5.309], [0.0, 6.048, 5.309], [-2.124, 1.5, 5.309], [-6.365, 9.001, 7.322], [-2.156, 9.046, 7.336], [-4.206, 4.456, 7.415], [-0.026, 4.458, 7.45], [-4.284, 10.577, 7.511], [-2.133, 2.833, 7.58], [-2.024, 7.482, 9.347], [-6.337, 7.447, 9.346], [-4.162, 6.053, 9.462], [0.151, 5.992, 9.552], [-0.07, 0.195, 9.618], [-2.174, 1.626, 9.976], [1.794, 3.291, 11.067], [-1.809, 8.907, 11.403], [-3.953, 10.443, 11.688], [-4.107, 4.797, 11.848], [-1.276, 5.15, 11.888], [-5.693, 6.86, 12.795], [-3.037, 2.488, 13.287], [-1.394, 7.358, 13.527], [-0.298, 3.246, 13.652], [-3.303, 11.172, 13.83], [2.563, 4.084, 13.865], [1.764, 6.392, 15.404], [-0.996, 5.301, 15.44], [-2.395, 9.124, 15.455], [0.302, 1.253, 15.526], [-3.785, 4.167, 15.576], [-5.186, 8.11, 15.66], [-7.238, 5.234, 17.494], [-1.691, 7.2, 17.54], [-0.41, 3.195, 17.55], [-4.468, 6.177, 17.57], [1.097, 8.187, 17.584], [0.456, 1.188, 19.48], [-0.991, 5.19, 19.527], [-2.402, 9.221, 19.521], [1.855, 6.198, 19.504], [-3.812, 4.178, 19.532], [-5.229, 8.2, 19.496], [-3.112, 2.189, 21.519], [-4.505, 6.193, 21.444], [2.562, 4.2, 21.473], [-1.677, 7.198, 21.459], [-7.376, 5.233, 21.488], [-0.258, 3.158, 21.479], [-2.381, 9.193, 23.378], [0.358, 1.192, 23.559], [-0.925, 5.184, 23.419], [-5.228, 8.167, 23.464], [1.856, 6.179, 23.424], [-3.823, 4.248, 23.477]]}, "structure_relaxed_in_r2scan": {"lattice_angstrom": [[4.248, 6.001, 0.0], [-8.496, 6.001, 0.0], [2.281, -3.947, 41.481]], "species": ["Se", "Se", "Se", "Y", "Y", "Y", "Se", "Se", "Se", "P", "Y", "Y", "Y", "P", "Y", "P", "In", "As", "As", "In", "As", "In", "In", "In", "P", "P", "In", "P", "In", "As", "As", "As", "In", "In", "In", "In", "P", "In", "P", "In", "P", "As", "As", "As", "In", "In", "In", "In", "P", "In", "P", "In", "P", "As", "As", "As", "In", "In", "In", "In", "P", "In", "P", "In", "P", "In", "In", "As", "As", "As", "In", "P", "P", "In", "In", "In", "P", "In", "In", "As", "As", "In", "In", "Y", "P", "As", "P", "Y", "Se", "Y", "Y", "Y", "Se", "Se", "Se", "Se", "Se", "Y", "Y", "Y", "Y", "Y", "Se", "Se", "Se", "Y", "Y", "Y", "Se", "Se", "Se", "Y", "Y", "Y", "Se", "Se", "Se"], "cartesian_positions_angstrom": [[-2.556, 7.168, -16.14], [-4.018, 11.144, -16.129], [-0.99, 3.094, -16.027], [1.703, 4.195, -16.048], [0.094, 1.254, -14.146], [-2.786, 9.028, -14.111], [-5.81, 8.47, -13.917], [0.6, 5.739, -13.837], [-4.189, 3.897, -13.751], [-3.334, 11.173, -12.685], [-1.665, 4.639, -12.472], [-5.043, 6.147, -12.299], [2.539, 4.714, -11.979], [-2.536, 7.295, -11.868], [0.147, 7.801, -11.906], [-1.398, 1.783, -11.76], [-7.736, 6.724, -10.679], [0.083, 4.925, -9.946], [-4.321, 4.442, -9.894], [-2.273, 8.832, -9.648], [-4.322, 10.494, -9.41], [-1.906, 3.137, -9.477], [2.017, 2.914, -9.486], [-4.271, 5.92, -7.562], [-2.11, 1.562, -7.46], [-2.18, 7.456, -7.46], [-0.008, 6.076, -7.515], [-6.351, 7.483, -7.365], [-0.004, 0.09, -7.338], [-4.248, 4.501, -5.309], [-4.248, 10.502, -5.309], [0.0, 4.501, -5.309], [-2.124, 8.954, -5.309], [-6.372, 8.954, -5.309], [-2.124, 2.953, -5.309], [-4.248, 6.048, -3.186], [-2.124, 7.501, -3.186], [0.0, 0.047, -3.186], [-6.372, 7.501, -3.186], [0.0, 6.048, -3.186], [-2.124, 1.5, -3.186], [-4.248, 4.501, -1.062], [-4.248, 10.502, -1.062], [0.0, 4.501, -1.062], [-2.124, 8.954, -1.062], [-6.372, 8.954, -1.062], [-2.124, 2.953, -1.062], [-4.248, 6.048, 1.062], [-2.124, 7.501, 1.062], [0.0, 0.047, 1.062], [-6.372, 7.501, 1.062], [0.0, 6.048, 1.062], [-2.124, 1.5, 1.062], [-4.248, 4.501, 3.186], [-4.248, 10.502, 3.186], [0.0, 4.501, 3.186], [-2.124, 8.954, 3.186], [-6.372, 8.954, 3.186], [-2.124, 2.953, 3.186], [-4.248, 6.048, 5.309], [-2.124, 7.501, 5.309], [0.0, 0.047, 5.309], [-6.372, 7.501, 5.309], [0.0, 6.048, 5.309], [-2.124, 1.5, 5.309], [-6.379, 9.003, 7.337], [-2.153, 9.051, 7.356], [-4.2, 4.465, 7.399], [-0.04, 4.467, 7.438], [-4.288, 10.574, 7.492], [-2.131, 2.819, 7.595], [-2.026, 7.489, 9.336], [-6.354, 7.436, 9.332], [-4.162, 6.055, 9.474], [0.116, 5.968, 9.603], [-0.082, 0.168, 9.641], [-2.177, 1.616, 9.924], [1.791, 3.251, 11.091], [-1.811, 8.904, 11.424], [-3.928, 10.459, 11.712], [-4.117, 4.807, 11.82], [-1.287, 5.159, 11.934], [-5.639, 6.88, 12.847], [-3.059, 2.519, 13.356], [-1.412, 7.369, 13.51], [-0.292, 3.248, 13.608], [-3.272, 11.2, 13.833], [2.588, 4.095, 13.85], [1.771, 6.399, 15.374], [-0.991, 5.291, 15.459], [-2.398, 9.151, 15.506], [0.336, 1.255, 15.541], [-3.79, 4.193, 15.557], [-5.208, 8.114, 15.623], [-7.251, 5.25, 17.484], [-1.689, 7.196, 17.514], [-0.396, 3.211, 17.527], [-4.465, 6.208, 17.551], [1.073, 8.188, 17.561], [0.452, 1.193, 19.486], [-0.998, 5.209, 19.511], [-2.41, 9.223, 19.473], [1.843, 6.215, 19.485], [-3.819, 4.178, 19.516], [-5.217, 8.205, 19.482], [-3.081, 2.208, 21.534], [-4.524, 6.191, 21.447], [2.554, 4.194, 21.463], [-1.687, 7.206, 21.469], [-7.369, 5.238, 21.493], [-0.25, 3.166, 21.484], [-2.407, 9.203, 23.402], [0.383, 1.189, 23.578], [-0.936, 5.169, 23.446], [-5.227, 8.176, 23.457], [1.859, 6.183, 23.411], [-3.821, 4.25, 23.491]]}}], "notes_on_the_results": {"notes": ["at electron barriers under 0.10 eV the Fermi level is inside r²SCAN's own conduction band, whose electrons may hold the barrier up", "in 1 of its 2 cells the two crystals have mixed, so the interface isn't abrupt: the barrier there is that of the mixed layer found, and not of the contact's own crystal and face, and the interface energy includes the heat of that reaction, as far as this thin cell and short search let it go", "the search could add or remove atoms at the chemical potentials given, as if from a reservoir, and the interface energy includes what that gained; had the two crystals been their only source, with pure elements left over or the alloy's proportions shifted, the same cells would give 0.49 J/m², or less if those elements reacted in turn"]}, "run_times": ["structure search with the learned potential PET-MAD, 5 runs (80 to 161 atoms): 482 to 951 s each on 16 vCPUs (AMD EPYC).", "r²SCAN relaxation in our DFT code, 2 runs (80 to 117 atoms): 68 to 115 s each on 16 vCPUs (AMD EPYC).", "r²SCAN single point in our DFT code (80 atoms): 335 s on 16 vCPUs (Intel Xeon).", "r²SCAN single point in our DFT code (117 atoms): 171 s on 16 vCPUs (AMD EPYC)."]}